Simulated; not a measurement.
{"formula": "Ca2ZrF8", "space_group": "I-42m", "property": "lattice thermal conductivity", "of": {"temperature_K": 300}, "method": {"name": "harmonic phonons by finite displacements in r²SCAN", "program": "Our DFT code for the forces and phonopy 4.13 for the interpolation, with our own scripts for the force constants and sums", "known_error": "In our tests of r²SCAN, 11 of 136 crystals with a measured structure had an imaginary mode, and in 7 crystals whose lowest mode was at 20i to 73i cm⁻¹, VASP's lay within 9 cm⁻¹ of it."}, "notes": ["Wavevectors q are in the reciprocal axes of the conventional cell.", "The remaining notes are on the crystal's structure and ground state.", "The gap of a halide in r²SCAN is typically 25 to 35% too narrow, by our tests."], "caution": "Some of these results are doubtful; see the notes after them.", "values": {"conductivity_W_per_m_K": null}, "structure": {"cell": {"a": 5.2, "c": 11.217}, "sites": [["Ca", "4e", 0, 0, 0.3274], ["Zr", "2a", 0, 0, 0], ["F", "8i", 0.1792, 0.1792, 0.1633], ["F", "8i", 0.2393, 0.2393, 0.4442]], "relaxed_in": "r²SCAN", "starting_structure": "a calculated one, made by putting other elements into a structure from the Materials Project or the Crystallography Open Database and relaxing it with the learned potential PET-OMat"}, "ground_state": {"method": "r²SCAN", "program": "our DFT code", "energy_above_hull_meV_per_atom": 35, "magnetic_order": "none"}, "notes_on_the_results": {"notes": ["No conductivity was calculated, since the Boltzmann equation needs every phonon to be real.", "There are imaginary modes at 3 of the 4 wavevectors that were calculated. The lowest calculated mode is 38i cm⁻¹ at the zone-boundary point q = (0, 0, 1). It has 100% of its kinetic energy on F, and moves the atoms mostly perpendicular to c. F moves furthest. So the crystal would distort at 0 K, unless zero-point motion prevents it. Heat can make such a structure stable, which harmonic phonons can't show."]}, "run_times": {"this_property": ["Our DFT code, r²SCAN single point, 47 runs: from 6 s (11 atoms, 72 k-points) to 20 s (22 atoms, 36 k-points) on 4 vCPUs (AMD EPYC), summing to 13 min.", "Our DFT code, r²SCAN DFPT permittivity and Born charges with their ground state (11 atoms, 75 k-points, further k-points of its own for the field's response): 11 s on 4 vCPUs (Intel Xeon 6975P-C).", "phonopy, phonon spectrum and thermal properties from given force constants (11 atoms): 4 s on 4 vCPUs (AMD EPYC).", "phonopy, phonon density of states from given force constants (11 atoms): 3 s on 4 vCPUs (AMD EPYC).", "Together these used 52 vCPU-minutes."]}}